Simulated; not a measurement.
{"formula": "SrPb2PuO6", "space_group": "C2/m", "property": "relaxed structure and formation energy", "method": {"name": "r²SCAN+U (U = 1 eV on Pu)", "program": "dft", "known_error": "On 18 oxides and halides of Np and Pu in our tests, each left out of the fit of its elements' energies, it missed measured formation enthalpies by 0.04 eV per atom on average, but, partly against estimated enthalpies, it put some halides 0.05 to 0.27 too low."}, "notes": ["A learned potential took the relaxation's first steps, and DFT finished it. No distortion of lower symmetry was looked for, except any that an order of spins or orbitals brings, so the crystal may be unstable against one.", "The values with spin–orbit coupling rest on a further run, with no atom moved and the spins started along c. All the others leave it out. Without spin–orbit coupling, the formation energy of a compound of Pb or Bi is probably too low.", "The hull is built from a list of measured and predicted phases of these elements, in the same method. Most of those were relaxed by a learned potential and then loosely by DFT, which in a few left the potential's cell as it was.", "The energies of the metals with a U, and of O₂, F₂ and Cl₂, each have a shift that is fitted to measured formation enthalpies.", "The density takes Pu's mass number as 244.", "A label such as O1 counts that element's sites, in the structure's order.", "The formation energy is relative to fcc Sr (ferromagnetic in r²SCAN, unlike the real metal; the moments lower that metal by about 8 meV per Sr atom), fcc Pb, Pu's fitted energy and O₂'s fitted energy.", "Our list of phases has no other structure of this formula, so none was compared.", "The moments on plutonium are the spins alone, without the orbital moment, which opposes the spin and is usually as large or larger. The real moments on plutonium, and their order, may be quite different, or they may vanish.", "Plutonium has no stable isotope, so this crystal is radioactive.", "Its gap is called direct or indirect in the zone of the magnetic cell, which is twice as large as the crystal's primitive cell and folds its bands.", "The formation energy isn't corrected for spin–orbit coupling.", "In our tests on NpO₂ and PuO₂, the gap in r²SCAN+U was 0.9 to 1.4 eV too narrow (against the measured gaps in McCleskey et al., J. Appl. Phys. 113, 013515, 2013).", "r²SCAN+U can choose the wrong magnetic order, or give one to a crystal that really has none."], "caution": "Some of these results are doubtful; see the notes after them.", "structure": {"cell": {"a": 10.528, "b": 6.019, "c": 6.616, "beta": 125.08}, "sites": [["Sr", "2a", 0, 0, 0], ["Pb", "4i", 0.2439, 0, 0.6719], ["Pu", "2d", 0, 0.5, 0.5], ["O", "4i", 0.2978, 0, 0.2137], ["O", "8j", 0.0806, 0.2534, 0.3518]], "relaxed_in": "r²SCAN+U (U = 1 eV on Pu)", "before_relaxation": {"source": "a calculated one from the Alexandria database", "space_group": "C2/m", "cell": {"a": 10.561, "b": 6.092, "c": 6.601, "beta": 124.38}, "sites": [["Sr", "2a", 0, 0, 0], ["Pb", "4i", 0.2431, 0, 0.6738], ["Pu", "2d", 0, 0.5, 0.5], ["O", "4i", 0.2963, 0, 0.2067], ["O", "8j", 0.0774, 0.2552, 0.3496]]}}, "values": {"formation_energy_eV_per_atom": -2.27, "energy_above_hull_meV_per_atom": 89, "band_gap_eV": 1.7, "gap_is_direct": false, "least_direct_gap_eV": 1.77, "density_g_per_cm3": 8.15, "volume_Å3_per_atom": 17.15, "magnetic_order": "antiferromagnetic", "kind_of_order_is_decided_in_this_method": false, "net_moment_μB_per_formula_unit": 0.0, "band_gap_with_spin_orbit_eV": 1.63, "dimensions_of_bonding": 3, "is_polar": false, "nearest_neighbours_Å": {"Pu–O": 1.87, "Pb–O": 2.36, "Sr–O": 2.49}, "neighbours": {"Sr": "6 O (4 at 2.49 and 2 at 2.59 Å) [SrO₆ octahedron, angles 76 to 104°]", "Pb": "4 O (2 at 2.36 and 2 at 2.44 Å) [PbO₄, all to one side, with angles of 75, 80 and 121°]", "Pu": "6 O (2 at 1.87 and 4 at 2.20 Å, the nearest two 180° apart) [PuO₆ octahedron, uneven bonds, angles 85 to 95°]", "O1": "1 Pu at 1.87 Å and 1 Sr at 2.59 Å", "O2": "1 Pu at 2.20 Å, 2 Pb at 2.36 and 2.44 Å and 1 Sr at 2.49 Å"}, "shortest_distances_of_other_pairs_Å": {"Pb–Pu": 3.48, "Sr–Pb": 3.64, "Pb–Pb": 3.82}, "lowest_mixture_of_other_formulas": [{"formula": "SrPbO3", "space_group": "Pnma", "share_of_atoms": 0.5, "formation_energy_eV_per_atom": -2.022, "structure_is_from": "the Materials Project"}, {"formula": "PuO2", "space_group": "Fm-3m", "share_of_atoms": 0.3, "formation_energy_eV_per_atom": -3.613, "structure_is_from": "the Materials Project"}, {"formula": "PbO", "space_group": "P4/nmm", "share_of_atoms": 0.2, "formation_energy_eV_per_atom": -1.322, "structure_is_from": "the Materials Project"}], "energy_above_that_mixture_meV_per_atom": 89}, "notes_on_the_results": {"notes": ["The lowest orders that were compared lie within 1 meV per magnetic atom of each other, so in this method the crystal would order only below about 10 K, if at all, unless other pairs of spins couple more strongly.", "Through its 6 O, Sr shares edges with 2 Pb, and corners with 4 Pb and 6 Pu. Through its 4 O, Pb shares edges with 1 Sr, 2 Pb and 1 Pu, and corners with 2 Sr and 2 Pu. Through its 6 O, Pu shares edges with 2 Pb, and corners with 6 Sr and 4 Pb.", "The magnetic order is undecided, since the lowest states are too close to rank with confidence.", "The gap depends on the order: in r²SCAN+U and on the same k-points, another state, with a net moment of 2.0 μB per formula unit, has a gap that is 0.14 eV narrower.", "Occupations of the f shells' natural orbitals, out of 1 for each spin, with U = 1 eV on Pu: Pu, majority 0.99 × 2, 0.60, 0.33, 0.32, 0.20, 0.18 and minority 0.45, 0.23 × 2, 0.15, 0.14, 0.06, 0.01. These 5f orbitals are found without spin–orbit coupling, which would mix them, so the real states are combinations of them.", "The electrons with a U may settle in several states, and this is the lowest that a search found in this cell."]}, "run_times": {"relaxation_and_ground_state": ["The learned potential PET-OMat, first guess at the structure, which DFT may not use (10 atoms): 11 s on 4 vCPUs (AMD EPYC).", "r²SCAN+U single point, 12 runs: from 10 s (10 atoms, 48 k-points, spin-polarised, light settings) to 58 s (20 atoms, 24 k-points, spin-polarised, light settings) on 4 vCPUs, summing to 5.7 min.", "r²SCAN+U single point, 5 runs (spin-polarised): from 17 s (20 atoms, 24 k-points, light settings) to 38 s (20 atoms, 108 k-points) on 16 vCPUs (Intel Xeon), summing to 1.9 min.", "r²SCAN+U search for the lowest filling of the orbitals, 2 runs (spin-polarised, light settings): 24 s (10 atoms, 16 k-points) and 34 s (20 atoms, 15 k-points) on 4 vCPUs (Intel Xeon).", "r²SCAN+U relaxation (10 atoms, 60 k-points, spin-polarised, 10 steps): 61 s on 16 vCPUs (Intel Xeon).", "r²SCAN+U single point with band energies, 3 runs (20 atoms, spin-polarised): from 22 s (24 k-points, bands at 11 k-points) to 85 s (108 k-points, bands at 64 k-points) on 16 vCPUs (Intel Xeon), summing to 2.8 min.", "r²SCAN+U+SOC single point with band energies (20 atoms, 24 k-points, bands at 11 k-points): 4.0 min on 16 vCPUs (Intel Xeon).", "Together these used 3.1 vCPU-hours."]}}